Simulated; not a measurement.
{"material": "amorphous Ge₂₃Se₇₇", "family": "selector and phase-change alloys", "design": {"base": "Se", "second": "Ge", "second_percent": 23, "third": null, "third_percent": 0, "fourth": null, "fourth_percent": 0}, "nominal_atomic_percent": {"Ge": 23.0, "Se": 77.0}, "method": "One cell of this glass, which learned potentials quenched from the melt and DFT then relaxed. One cell's values scatter about the glass's. The melts were cooled under a load, which was chosen to bring six trial glasses near their measured densities. So fast a quench leaves more disorder than a real glass has, and the composition may really crystallise or unmix. VASP then calculated the cells in r²SCAN+rVV10 at one k-point, without spin. A cell counts as relaxed if no force is over 0.15 eV/Å. A learned potential proposes how the ions follow a strain or a field, and directions in which it slides are pinned. That can leave one cell's modulus a fifth too high. The moduli are Voigt's averages, an upper bound. Neighbours are counted within 0.4 Å of the sum of their covalent radii but not across four-membered rings, and their means are over the atoms. The mean bond length averages each kind of bond's median. The formation energy is from the elements' crystals and molecules, whose runs had their own cutoff and k-meshes, with no correction. The electrons' responses are plain r²SCAN's. The spectrum is of independent electrons on a finer mesh, with the empty bands raised by HSE06's shift. Tauc's line is fitted where α is 100,000 to 400,000 per cm. The index is at 1550 nm, from that spectrum alone. The index leaves out the defects' absorption, below the Tauc gap or under 0.25 eV in r²SCAN. A nearly gapless cell's index can be a fifth from the others'.", "check_against_measurements": {"summary": "Against measurements on chalcogenide films and glasses, this method's mean error, and its root-mean-square error in a change, were: density 3% low and 4% (32 cases, and 1 with no value); Young's modulus 14% low and 20% (32 cases); index 7% high and 11% (18 cases); dielectric constant κ 4% high and 24% (8 cases, and 2 with no value); Tauc gap 22% low and 29% (27 cases). Over amorphous materials of all sorts, they were 1% high and 2% for 50 bond lengths, and 1% high and 13% for 53 coordination numbers. Between like materials the Tauc gap did no better than predicting no change. There were too few cases to judge dielectric constant κ. No formation energy or thermal conductivity was compared.", "properties": {"density": {"bar": "met", "least_change_taken_as_resolved": "10%"}, "Young's modulus": {"bar": "missed, with an error in a change of 20%, against a bar of 13% and 44% for predicting no change", "least_change_taken_as_resolved": "22%"}, "refractive index": {"bar": "missed, with an error in a change of 11%, against a bar of 3.5% and 22% for predicting no change", "least_change_taken_as_resolved": "13%"}, "mean bond length": {"bar": "missed, with an error in a change of 2.7% among films, against a bar of 2% and 22% for predicting no change", "least_change_taken_as_resolved": "4%"}, "mean coordination number": {"bar": "missed, with an error in a change of 13% (15% among films), against a bar of 10% and 69% for predicting no change", "least_change_taken_as_resolved": "17%"}}, "failed": {"Tauc gap, between like materials": "an error in a change of 29%, against a bar of 9% and 24% for predicting no change"}}, "atoms_in_the_cell": {"Ge": 23, "Se": 77}, "density_g_per_cm3": 4.252, "youngs_modulus_gpa": 17.159, "mean_coordination": 2.46, "mean_bond_length_angstrom": 2.374, "formation_energy_ev_per_atom": -0.13, "bulk_modulus_gpa": 14.272, "shear_modulus_gpa": 6.601, "failures": [], "structure_from_the_learned_potential": {"cubic_cell_side_angstrom": 14.482, "positions_angstrom": {"Ge": [[10.33, 10.092, 0.928], [1.078, 7.337, 0.423], [11.211, 5.084, 4.23], [10.069, 5.372, 10.19], [8.332, 13.192, 1.007], [11.58, 2.641, 12.104], [0.061, 5.747, 2.788], [8.606, 11.245, 8.222], [2.076, 10.664, 0.769], [4.476, 10.482, 12.612], [10.991, 8.692, 8.832], [4.16, 5.242, 7.45], [3.335, 14.335, 7.061], [0.914, 14.103, 4.515], [11.938, 13.038, 0.919], [10.199, 3.881, 6.88], [9.417, 6.914, 1.88], [7.289, 3.338, 8.883], [6.591, 13.779, 12.245], [2.073, 8.115, 7.567], [5.56, 12.229, 6.679], [6.624, 4.302, 1.799], [5.771, 1.188, 0.63]], "Se": [[0.797, 8.807, 5.67], [13.191, 0.195, 14.16], [4.285, 4.383, 1.43], [6.517, 5.23, 5.142], [5.492, 7.182, 7.932], [9.831, 4.281, 12.286], [1.91, 7.271, 2.652], [5.417, 5.087, 12.009], [0.06, 12.532, 6.105], [1.155, 3.751, 3.507], [6.308, 11.408, 8.79], [4.702, 8.716, 10.978], [13.165, 0.924, 7.919], [2.801, 6.835, 13.354], [1.886, 5.77, 8.001], [8.101, 10.85, 1.391], [4.248, 9.772, 0.384], [0.274, 8.298, 10.832], [11.64, 4.341, 8.763], [5.632, 0.114, 6.525], [2.536, 14.479, 9.3], [9.087, 9.05, 7.455], [13.801, 5.753, 0.542], [3.197, 11.955, 6.829], [13.503, 3.949, 11.537], [0.324, 2.089, 2.084], [6.656, 11.446, 12.483], [6.25, 11.014, 4.777], [2.459, 3.119, 11.242], [11.757, 2.045, 14.4], [2.578, 11.824, 12.06], [6.328, 13.868, 2.063], [6.983, 0.0, 9.999], [7.994, 5.589, 9.062], [12.623, 7.552, 7.594], [8.505, 2.243, 7.157], [1.757, 9.523, 9.482], [13.546, 0.741, 3.502], [8.984, 12.916, 6.535], [13.35, 9.643, 6.63], [2.196, 10.921, 3.143], [9.824, 11.685, 10.216], [7.054, 6.597, 1.475], [7.579, 2.704, 0.333], [2.069, 1.33, 5.708], [4.153, 4.929, 5.125], [4.9, 3.299, 8.653], [4.182, 8.562, 6.573], [8.54, 11.716, 4.574], [4.78, 0.548, 13.059], [7.22, 3.399, 3.908], [11.865, 10.831, 9.408], [10.227, 7.962, 14.389], [11.658, 2.977, 5.254], [3.976, 2.104, 1.885], [10.88, 0.828, 10.709], [8.65, 14.214, 13.353], [0.204, 9.481, 14.432], [10.633, 7.562, 10.888], [11.248, 11.483, 13.747], [13.012, 6.61, 4.358], [6.97, 8.404, 11.373], [0.702, 2.866, 12.784], [12.997, 0.059, 10.092], [2.654, 13.236, 3.122], [13.305, 11.84, 2.376], [7.061, 6.39, 12.687], [9.576, 8.352, 3.663], [9.596, 5.906, 5.775], [10.443, 4.763, 2.019], [10.196, 14.058, 2.19], [1.644, 2.179, 9.282], [2.123, 12.782, 14.167], [11.602, 10.076, 2.944], [1.435, 6.399, 11.501], [7.713, 2.12, 10.884], [12.518, 13.67, 6.503]]}}, "structure_relaxed_by_dft": {"cubic_cell_side_angstrom": 14.466, "positions_angstrom": {"Ge": [[10.487, 10.1, 0.995], [1.116, 7.329, 0.465], [11.263, 5.031, 4.227], [10.112, 5.479, 10.24], [8.388, 13.112, 1.015], [11.515, 2.609, 11.929], [0.18, 5.736, 2.855], [8.588, 11.282, 8.322], [2.041, 10.631, 0.816], [4.353, 10.446, 12.566], [10.975, 8.747, 8.886], [4.175, 5.336, 7.513], [3.255, 14.276, 6.993], [0.834, 14.094, 4.444], [12.002, 13.119, 0.858], [10.087, 3.969, 6.876], [9.563, 6.893, 1.858], [7.403, 3.362, 9.036], [6.558, 13.712, 12.261], [2.041, 8.162, 7.577], [5.578, 12.261, 6.64], [6.781, 4.303, 1.79], [5.851, 1.143, 0.717]], "Se": [[0.754, 8.792, 5.654], [13.309, 0.205, 14.019], [4.437, 4.368, 1.41], [6.579, 5.213, 5.182], [5.542, 7.266, 7.842], [9.844, 4.302, 12.282], [2.009, 7.285, 2.683], [4.74, 5.064, 11.325], [0.02, 12.452, 5.975], [1.307, 3.745, 3.511], [6.255, 11.447, 8.777], [4.563, 8.76, 10.847], [13.137, 0.86, 7.912], [2.656, 6.907, 13.166], [1.927, 5.83, 8.117], [8.226, 10.777, 1.429], [4.176, 9.647, 0.335], [0.094, 8.517, 10.843], [11.617, 4.467, 8.732], [5.554, 0.173, 6.477], [2.447, 14.314, 9.225], [9.058, 9.099, 7.517], [13.886, 5.685, 0.611], [3.213, 11.899, 6.724], [13.445, 3.693, 11.041], [0.379, 2.142, 2.075], [6.565, 11.374, 12.501], [6.35, 11.046, 4.777], [2.389, 2.95, 11.22], [11.964, 2.125, 14.222], [2.458, 11.807, 12.084], [6.385, 13.758, 2.096], [6.943, 0.007, 10.019], [8.034, 5.632, 9.085], [12.554, 7.535, 7.616], [8.437, 2.261, 7.229], [1.686, 9.583, 9.485], [13.486, 0.861, 3.474], [8.987, 12.952, 6.636], [13.275, 9.613, 6.618], [2.271, 10.958, 3.187], [9.781, 11.636, 10.352], [7.264, 6.538, 1.214], [7.704, 2.597, 0.402], [1.967, 1.322, 5.699], [4.237, 4.653, 5.279], [4.95, 3.57, 9.049], [4.13, 8.592, 6.515], [8.687, 11.689, 4.704], [4.81, 0.553, 13.133], [7.347, 3.426, 3.913], [11.834, 10.904, 9.439], [10.497, 7.974, 14.433], [11.567, 2.931, 5.326], [4.108, 2.126, 2.001], [10.758, 0.751, 10.637], [8.665, 14.07, 13.31], [0.128, 9.44, 0.088], [10.597, 7.659, 10.964], [11.315, 11.489, 13.74], [13.085, 6.524, 4.443], [6.749, 8.217, 11.495], [0.53, 2.89, 12.679], [12.886, 14.412, 10.065], [2.603, 13.283, 3.039], [13.405, 11.932, 2.319], [6.481, 5.99, 12.383], [9.642, 8.272, 3.698], [9.606, 6.012, 5.667], [10.556, 4.715, 1.997], [10.249, 14.11, 2.118], [1.627, 2.066, 9.212], [2.122, 12.758, 14.225], [11.765, 10.234, 3.006], [0.926, 6.491, 11.637], [7.726, 2.092, 11.011], [12.502, 13.635, 6.429]]}}, "run_times": ["melt and quench on a learned NEP in LAMMPS, and an anneal on PET-MAD-S 1.6, 6 runs (100 atoms): 791 to 1,201 s each on 4 vCPUs (AMD EPYC).", "r²SCAN+rVV10 relaxation in VASP, 6 runs (100 atoms): 435 to 1,938 s each on 16 vCPUs (AMD EPYC, Intel Xeon).", "r²SCAN response to a field in VASP, 4 runs (100 atoms): 1,221 to 2,270 s each on 16 vCPUs (AMD EPYC, Intel Xeon).", "r²SCAN+rVV10 force constants in VASP, 4 runs (100 atoms): 515 to 1,366 s each on 16 vCPUs (AMD EPYC, Intel Xeon).", "r²SCAN+rVV10 elastic constants in VASP, 6 runs (100 atoms): 712 to 1,521 s each on 16 vCPUs (AMD EPYC).", "HSE06 levels in VASP, 4 runs (100 atoms): 158 to 204 s each on 16 vCPUs (AMD EPYC, Intel Xeon).", "r²SCAN optical spectrum in VASP, 4 runs (100 atoms): 534 to 703 s each on 16 vCPUs (AMD EPYC)."]}